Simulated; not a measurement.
{"formula": "Y3Pd7Si4", "space_group": "C2/m", "property": "orbital make-up of the electronic states", "method": {"name": "r²SCAN, with Löwdin's projections of the states", "program": "our DFT code", "known_error": "In our tests on 61 crystals, our DFT code and VASP agreed within 0.05 eV on a centre and 1 point on a share nine times in ten, but another choice of orbitals often changes a share by 10 to 60% of itself, and typically moves a centre by 0.1 eV, or by 0.3 for an early metal's d and 0.7 for a metal's p."}, "notes": ["Our DFT code projects the states on free atoms' orbitals, made orthogonal by Löwdin's method, and our own script averages over energy, so counts and shares are approximate.", "A shell's centre is the mean energy of the middle 80% of its filled states, over all its element's atoms, and its marks are the means around their 10% and 90% points. Its count includes its share of the bonds, so a formally empty shell has one too.", "Energies are from the Fermi level, and states are counted down to −12 eV, or −17 for Y 4d and Si 3p. A shell may have gaps between its marks, so its centre is a mean and needn't be a level. Weight in a distant band can pull a mark far out, and the centre too.", "Densities of states are of both spins, and are converged to about 5%, except beside narrow peaks and in dips. Those at the Fermi level are averaged over about 0.1 eV, so beside a steep edge they take in its tail.", "The rest of the states lies in shells that aren't named, such as most elements' outer s, or in no orbital, as between the atoms. Most metals' empty p shells aren't projected on, so their neighbours' counts and shares take in part of that weight.", "The d shell of Y is wide enough to take in part of the neighbours' states, so its weight in the filled states and at the Fermi level can be too high."], "values": {"filled_shells": {"Y 4d": {"electrons_per_atom": 2.1, "centre_eV": -2.82, "lower_mark_eV": -7.2, "upper_mark_eV": -0.3}, "Pd 4d": {"electrons_per_atom": 9.2, "centre_eV": -3.71, "lower_mark_eV": -5.4, "upper_mark_eV": -2.0}, "Si 3p": {"electrons_per_atom": 2.9, "centre_eV": -3.47, "lower_mark_eV": -5.8, "upper_mark_eV": -0.5}}, "states_at_the_fermi_level_per_eV_per_atom": 0.42, "mean_states_per_eV_per_atom_in_ranges_from_the_fermi_level": {"−1.5 to 0 eV": 0.45, "−0.3 to 0 eV": 0.48, "0 to 0.3 eV": 0.43, "0 to 1.5 eV": 0.42}, "shares_at_the_fermi_level_percent": {"Si 3p": 33, "Pd 4d": 28, "Y 4d": 27, "the rest": 11}, "states_at_the_fermi_level_per_eV_per_atom_of_its_element": {"Y 4d": 0.53, "Pd 4d": 0.24, "Si 3p": 0.48}}, "structure": {"cell": {"a": 15.496, "b": 4.016, "c": 9.391, "beta": 125.39}, "sites": [["Y", "2a", 0, 0, 0], ["Y", "4i", 0.3253, 0, 0.3275], ["Pd", "2c", 0, 0, 0.5], ["Pd", "4i", 0.1702, 0, 0.4215], ["Pd", "4i", 0.3059, 0, 0.9639], ["Pd", "4i", 0.4918, 0, 0.7254], ["Si", "4i", 0.1098, 0, 0.8266], ["Si", "4i", 0.3343, 0, 0.7285]], "relaxed_in": "r²SCAN", "starting_structure": "a calculated one from the Alexandria database"}, "ground_state": {"method": "r²SCAN", "program": "our DFT code", "energy_above_hull_meV_per_atom": 21, "magnetic_order": "none"}, "notes_on_the_results": {"notes": ["Within 1.5 eV of the Fermi level the density of states, per eV and atom and averaged over about 0.1 eV, is highest (0.63) at −0.35 eV. It stays above half of that from −1.08 to +1.08 eV. Within 1.5 eV of the Fermi level it is lowest (0.29) at +1.15 eV."]}, "run_times": {"this_property": ["Our DFT code, r²SCAN single point with density of states (14 atoms, 10×10×10 k-mesh, 18×18×18 k-mesh for the density of states): 5.4 min on 16 vCPUs (Intel Xeon)."]}}